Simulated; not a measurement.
{"formula": "Ba5SrAg4", "space_group": "C2/m", "property": "plasma frequency and Fermi velocity", "method": {"name": "r²SCAN", "program": "The DFT code and BoltzTraP2 26.3.1", "known_error": "In our tests on 28 metals, its plasma frequencies missed the measured ones by 13% in the median and were mostly too high, most of all in the magnets Fe and FeSn, at 1.7 and 2.6 times the measured."}, "notes": ["BoltzTraP2 interpolated the bands from 409 irreducible k-points. The sums over the Fermi surface are at 300 K, without spin–orbit coupling. The plasma frequency is Drude's, unscreened. All electrons are taken to have one mean free path λ, which isn't calculated. Correlations that make electrons heavier are left out.", "These are the figures of the magnetic order that is given, and can change much with that order."], "caution": "The crystal's structure or ground state is in some doubt; see the notes after the results.", "structure": {"cell": {"a": 17.26, "b": 5.683, "c": 8.065, "beta": 90.8}, "sites": [["Ba", "2a", 0, 0, 0], ["Ba", "4i", 0.3338, 0, 0.4966], ["Ba", "4i", 0.3372, 0, 0.9981], ["Sr", "2c", 0, 0, 0.5], ["Ag", "4i", 0.1649, 0, 0.7492], ["Ag", "4i", 0.4996, 0, 0.7351]], "relaxed_in": "r²SCAN", "starting_structure": "a calculated one from the Alexandria database"}, "values": {"plasma_frequency_eV": 2.07, "rms_fermi_velocity_1e5_m_per_s": 3.34, "resistivity_times_mean_free_path_1e-16_ohm_m2": 42.3, "lowest_plasma_frequency_eV": 1.5, "highest_plasma_frequency_eV": 2.46, "resistivity_times_mean_free_path_along_best_axis_1e-16_ohm_m2": 33.5, "resistivity_times_mean_free_path_along_worst_axis_1e-16_ohm_m2": 78.0}, "ground_state": {"method": "r²SCAN", "program": "dft", "energy_above_hull_meV_per_atom": 54, "magnetic_order": "antiferromagnetic"}, "notes_on_the_results": {"notes": ["The plasma frequency is 2.46 eV along c, 2.14 along b and 1.50 along a, with a root mean square of 2.07. On their own k-mesh, these sums have 0.58 states per eV and atom at the Fermi level.", "The resistivity times λ is 33.5 × 10⁻¹⁶ Ω m² along c, 35.5 along b and 78.0 along a, with a harmonic mean of 42.3.", "The remaining notes are on the crystal's structure and ground state.", "Only some starts reach its moments, and DFT often gives such a metal moments that the real one lacks, so this one's may not be real."]}, "run_times": {"this_property": ["r²SCAN single point with band energies, 5 runs (10 atoms, 216 k-points, spin-polarised): from 91 s (bands at 60 k-points) to 3.0 min (bands at 320 k-points) on 16 vCPUs (AMD EPYC), summing to 10 min.", "BoltzTraP2, band interpolation and Boltzmann transport, 3 runs (10 atoms, 14 bands): from 3 s (60 irreducible k-points) to 3 s (409 irreducible k-points) on 4 vCPUs (AMD EPYC), summing to 9 s.", "Together these used 2.8 vCPU-hours."]}}